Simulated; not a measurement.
{"formula": "Bi2S3", "space_group": "C2/m", "property": "surface energy and band edges", "of": {"face": "(0 0 1)", "termination": "half a plane of S, with Bi at 0.88 Å and S at 0.97 Å beneath it as cut"}, "method": {"name": "r²SCAN+rVV10 on a slab", "program": "dft"}, "notes": ["The cut leaves half of one plane on each side, and a face that ends in a whole plane can have very different values.", "The cut breaks 20.0 Bi–S (2.76 to 3.07 Å) bonds per nm², for the two new faces together.", "The slab is bare and stoichiometric. A learned potential (PET-OMat) chose its cut and starting positions, from which r²SCAN+rVV10 relaxed it.", "The values leave out spin–orbit coupling.", "The remaining notes are on the crystal's structure and ground state.", "The ground state's two gaps alone don't show whether spin–orbit coupling has inverted the bands.", "Without spin–orbit coupling, the gap in r²SCAN+rVV10 of a compound of Pb, Bi or Po can be far wider than the real one, as it is in PbTe and Bi₂Te₃.", "With spin–orbit coupling a gap in r²SCAN+rVV10 is usually too narrow, unless the bands are inverted, so it needn't be nearer the real one than the gap without."], "caution": "Some of these results are doubtful; see the notes after them.", "values": {"surface_energy_J_per_m2": null, "ionisation_energy_eV": null, "electron_affinity_eV": null}, "structure": {"cell": {"a": 17.387, "b": 4.026, "c": 11.217, "beta": 95.25}, "sites": [["Bi", "4i", 0.1507, 0, 0.467], ["Bi", "4i", 0.1637, 0, 0.0784], ["Bi", "4i", 0.4804, 0, 0.202], ["S", "2a", 0, 0, 0], ["S", "4i", 0.0321, 0, 0.6459], ["S", "4i", 0.2947, 0, 0.3913], ["S", "4i", 0.3234, 0, 0.0865], ["S", "4i", 0.3633, 0, 0.7447]], "relaxed_in": "r²SCAN+rVV10", "starting_structure": "a calculated one from the Alexandria database", "slab": {"atoms": 30, "thickness_A": 11.2, "surface_cell": {"a": 8.05, "b": 8.92, "gamma": 103.0}}}, "ground_state": {"method": "r²SCAN+rVV10", "program": "dft", "energy_above_hull_meV_per_atom": 32, "magnetic_order": "none"}, "notes_on_the_results": {"notes": ["More than 3.5 Å below the face, neighbouring atoms move 0.7 Å against each other as the slab relaxes, so it may no longer be a piece of this crystal. So its figures are unreliable, and none is given as a value.", "The remaining notes are on the crystal's structure and ground state.", "The crystal lies 32 meV per atom above another structure of this formula, a measured one (COD 9003474) in space group Pnma."], "on_the_method": {"known_error": "None applies, since it gives no value."}}, "run_times": {"this_property": ["The learned potential PET-OMat, first guess at the structure, which DFT may not use (15 atoms): 9 s on 4 vCPUs (AMD EPYC).", "The learned potential PET-OMat, screening and relaxations of candidate slabs, 3 runs (at most 128 atoms): from 46 s (1 face) to 6.3 min (15 faces) on 16 vCPUs (AMD EPYC), summing to 9.2 min.", "r²SCAN+rVV10 relaxation in a fixed cell, 9 runs (cell with vacuum): from 11 s (15 atoms, 8 k-points, 6 steps) to 49 s (45 atoms, 8 k-points, 7 steps) on 16 vCPUs (AMD EPYC), summing to 4.6 min.", "r²SCAN+rVV10 single point, 16 runs: from 11 s (15 atoms, 28 k-points, cell with vacuum) to 2.2 min (30 atoms, 98 k-points, cell with vacuum) on 16 vCPUs (AMD EPYC), summing to 6.9 min.", "r²SCAN+rVV10 single point, 6 runs: from 15 s (15 atoms, 30 k-points) to 33 s (30 atoms, 6 k-points, cell with vacuum) on 4 vCPUs (AMD EPYC), summing to 2.4 min.", "r²SCAN+rVV10 single point with band energies, 5 runs: from 8 s (15 atoms, 60 k-points, bands at 1 k-point) to 58 s (30 atoms, 28 k-points, bands at 35 k-points, cell with vacuum) on 16 vCPUs (AMD EPYC), summing to 3.4 min.", "r²SCAN+rVV10 single point with band energies (15 atoms, 25 k-points, bands at 1 k-point): 22 s on 4 vCPUs (AMD EPYC).", "HSE06 single point with band energies (15 atoms, 60 k-points, bands at 3 k-points): 34 s on 32 vCPUs (AMD EPYC).", "HSE06 single point, 3 runs (cell with vacuum): from 42 s (15 atoms, 8 k-points) to 57 s (30 atoms, 6 k-points) on 16 vCPUs (AMD EPYC), summing to 2.5 min.", "Together these used 7.6 vCPU-hours.", "These runs were for 6 cuts of its faces together."]}}